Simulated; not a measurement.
{"formula": "Rb3U3Ge2O13", "space_group": "P-62c", "property": "electric field gradients and quadrupole couplings", "method": {"name": "r²SCAN+U (U = 1 eV on uranium)", "program": "dft", "known_error": "In our tests on 74 crystals, none a known magnet or with a U, 83 quadrupole couplings lay typically 10% from the measured ones, but small ones can be far off, and in four salts with nearly degenerate d orbitals Fe's Mössbauer splittings were mostly 1.6 to 3 times too large."}, "notes": ["The gradients are for atoms at rest. Vzz is the tensor's principal value of largest size. A coupling is the size of eQVzz/h, for the isotope's tabulated quadrupole moment Q (Stone, IAEA, INDC(NDS)-0833, 2021). A site's number counts its element's sites in the structure's order.", "Spin–orbit coupling is left out, which can move the gradients at and beside U. In our tests it moved some heavy elements' by next to nothing, and Bi's in Bi₂Se₃ by over half.", "The gradients are those of the magnetic state, whose order, uneven filling of the orbitals or slight distortion can give a site a gradient or an asymmetry that the structure's symmetry forbids. Where it makes a site's atoms differ, the largest is given. An NQR line leaves out the hyperfine field of that order, which would split it.", "The remaining notes are on the crystal's structure and ground state.", "The ground state's moments on uranium are the spins alone, without the orbital moments that spin–orbit coupling brings. The real moments on uranium, and their order, may be quite different, or they may vanish.", "In our tests on UO₂, CeO₂ and CeF₃, the gap in r²SCAN+U was about 1 to 3 eV too narrow (against the measured gaps in Chen and Kaltsoyannis, J. Phys. Chem. C 126, 11426, 2022; Lukens et al., Chemical Science, 2023; and Itoh et al., Journal of Luminescence, 2009).", "With spin–orbit coupling a gap in r²SCAN+U is usually too narrow, so it needn't be nearer the real one than the gap without.", "r²SCAN+U can choose the wrong magnetic order, or give one to a crystal that really has none."], "caution": "Some of these results are doubtful; see the notes after them.", "values": {"sites": {"Rb": {"Vzz_1e21_V_per_m2": -2.77, "asymmetry": 0.91, "Vzz_axis": "at right angles to c", "isotope": "87Rb", "quadrupole_coupling_size_MHz": 8.96, "highest_NQR_line_MHz": 5.05}, "U": {"Vzz_1e21_V_per_m2": null}, "Ge": {"Vzz_1e21_V_per_m2": 5.86, "asymmetry": 0.0, "isotope": "73Ge", "quadrupole_coupling_size_MHz": 27.8, "highest_NQR_line_MHz": 4.63}, "O1": {"Vzz_1e21_V_per_m2": 14.0, "asymmetry": 0.0, "isotope": "17O", "quadrupole_coupling_size_MHz": 8.67, "highest_NQR_line_MHz": 2.6}, "O2": {"Vzz_1e21_V_per_m2": -1.4, "asymmetry": 0.63, "isotope": "17O", "quadrupole_coupling_size_MHz": 0.869, "highest_NQR_line_MHz": 0.245}, "O3": {"Vzz_1e21_V_per_m2": 2.22, "asymmetry": 0.61, "isotope": "17O", "quadrupole_coupling_size_MHz": 1.37, "highest_NQR_line_MHz": 0.387}, "O4": {"Vzz_1e21_V_per_m2": 9.06, "asymmetry": 0.03, "isotope": "17O", "quadrupole_coupling_size_MHz": 5.61, "highest_NQR_line_MHz": 1.68}}}, "structure": {"cell": {"a": 9.844, "c": 8.46}, "sites": [["Rb", "6h", 0.4159, 0.028, 0.25], ["U", "6g", 0.7615, 0, 0], ["Ge", "4f", "1/3", "2/3", 0.043], ["O", "2c", "1/3", "2/3", 0.25], ["O", "6g", 0.1852, 0, 0], ["O", "6h", 0.0127, 0.7596, 0.25], ["O", "12i", 0.1776, 0.6875, 0.5222]], "relaxed_in": "r²SCAN+U (U = 1 eV on uranium)", "starting_structure": "a measured one from the Crystallography Open Database"}, "ground_state": {"method": "r²SCAN+U", "program": "dft", "energy_above_hull_meV_per_atom": 0, "magnetic_order": "antiferromagnetic"}, "notes_on_the_results": {"notes": ["In 10²¹ V/m², Vzz comes out as +7.84 (asymmetry 0.70) at U. That isn't given as a value, since the f shell may be partly filled, and this calculation can't be relied on for which of its orbitals are filled.", "Where the asymmetry is near 1, Vzz's sign and axis say little.", "The remaining notes are on the crystal's structure and ground state.", "The electrons with a U may settle in several states, and this is the lowest that a search found in this cell.", "The ground state's band edges weren't searched for again with spin–orbit coupling, so its gap with that may be too wide."]}, "run_times": {"this_property": ["r²SCAN+U single point with electric field gradients (42 atoms, 80 k-points, spin-polarised): 5.5 min on 16 vCPUs (AMD EPYC)."]}}